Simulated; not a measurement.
{"formula": "AgGaSnSe4", "space_group": "I-4", "property": "Pockels effect", "method": {"name": "r²SCAN perturbation theory for χ⁽²⁾, the Raman tensors and the Born charges, and r²SCAN+rVV10 finite displacements for the vibrations at Γ, in a clamped cell at 0 K and at low optical frequency", "program": "The DFT code, with our own scripts for combining those by Veithen, Gonze and Ghosez's formula", "known_error": "In our tests on three crystals whose gaps in r²SCAN are under 1.5 eV, CdSe's r was 0.9 times the measured one, GaAs's 1.4 times, and CuCl's had the wrong sign."}, "notes": ["r is in Voigt's notation, with x, y and z along a, b and c. Symmetry gives the entries that aren't listed, and all change sign in the inverted crystal.", "Each largest value is over all polarisations of the light and directions of the field. The field's sense, which isn't given, is the one that makes r positive, and its parts' signs follow that.", "A field E changes the refractive index n by −n³rE/2.", "The values leave out spin–orbit coupling.", "The remaining notes are on the crystal's structure and ground state.", "r²SCAN+rVV10 puts Cu's and Ag's filled d levels too high, so such a compound's gap is typically 0.6 to 1.1 eV too narrow, and can close."], "values": {"largest_r_pm_per_V": 6.15, "largest_n3r_pm_per_V": 129, "largest_n3r_over_the_permittivity_along_the_field_pm_per_V": 12.8, "of_the_largest_r": {"light_polarised": "at θ = 50° from z and φ = −37° from x", "field": "at θ = 65° from z and φ = −45° from x", "electrons_part_pm_per_V": 4.76, "ions_part_pm_per_V": 1.39, "clamped_permittivity_along_the_field": 10.1, "vibrations_that_give_most": [{"frequency_cm-1": 46, "part_pm_per_V": 0.72, "kinetic_energy": "47% on Ag, 40% on Se and 12% on Sn"}, {"frequency_cm-1": 144, "part_pm_per_V": 0.61, "kinetic_energy": "61% on Se and 35% on Ag"}, {"frequency_cm-1": 230, "part_pm_per_V": -0.29, "kinetic_energy": "54% on Se, 31% on Sn and 14% on Ga"}]}, "r_pm_per_V": {"r41": -5.61, "r63": -4.23, "r13": 1.22, "r51": 0.78}, "electrons_parts_pm_per_V": {"r41": -4.07, "r63": -4.22, "r13": 0.82, "r51": 0.79}, "ions_parts_pm_per_V": {"r41": -1.54, "r63": -0.02, "r13": 0.4, "r51": -0.01}, "refractive_indices_for_light_polarised": {"across c": 2.74, "along c": 2.788}}, "structure": {"cell": {"a": 5.834, "c": 10.883}, "sites": [["Ag", "2a", 0, 0, 0], ["Ga", "2b", 0, 0, 0.5], ["Sn", "2c", 0, 0.5, 0.25], ["Se", "8g", 0.2153, 0.2519, 0.6329]], "relaxed_in": "r²SCAN+rVV10", "starting_structure": "a calculated one from the Materials Project"}, "ground_state": {"method": "r²SCAN+rVV10", "program": "dft", "energy_above_hull_meV_per_atom": 10, "magnetic_order": "none"}, "notes_on_the_results": {"notes": ["The electrons' response keeps r²SCAN's own gap, which is about 1.2 eV on its k-mesh, though a mesh can miss the band edges. The cell is clamped, as above its acoustic resonances, so the part that a piezoelectric strain adds is left out.", "The product n³r is largest for about the same light and field as r.", "The ratio of n³r to the clamped permittivity along the field is largest for about the same light and field as r."]}, "run_times": {"this_property": ["r²SCAN DFPT Raman tensors and χ⁽²⁾ with their ground state (7 atoms, 4×4×4 k-mesh, 9×9×9 k-mesh for the density and further k-points of its own for the field's response): 14 min on 16 vCPUs (Intel Xeon).", "r²SCAN+rVV10 finite-difference Γ-point phonons with their ground state (7 atoms, 128 k-points): 2.0 min on 16 vCPUs (Intel Xeon).", "r²SCAN DFPT permittivity and Born charges with their ground state (7 atoms, 128 k-points, 432-point k-mesh for the density and further k-points of its own for the field's response): 70 s on 16 vCPUs (Intel Xeon).", "Together these used 4.6 vCPU-hours."]}}